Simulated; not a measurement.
{"formula": "Ca3Mg2Au2P4", "space_group": "P-3m1", "property": "relaxed structure and formation energy", "method": {"name": "r²SCAN", "program": "dft", "known_error": "On compounds other than oxides and halides in our tests, it missed measured formation enthalpies by 0.06 eV per atom and volumes by 1.6% on average. Its competing phases and elements may have used any of our builds. Put on one zero, their energies agreed within 0.13 meV per atom in nine of ten, but about one magnetic run in fifty ended in another state."}, "notes": ["A learned potential took the relaxation's first steps, and DFT finished it. No distortion of lower symmetry was looked for, except any that an order of spins or orbitals brings, so the crystal may be unstable against one.", "The values with spin–orbit coupling rest on a further run, with no atom moved. All the others leave it out.", "The hull is built from a list of measured and predicted phases of these elements, in the same method. Most of those were relaxed by a learned potential and then loosely by DFT, which in a few left the potential's cell as it was.", "In our tests the cohesive energies of 22 transition metals missed by 0.4 eV per atom on average, and a compound carries its elements' errors in proportion.", "A label such as Ca1 counts that element's sites, in the structure's order.", "Our list of phases has no other structure of this formula, so none was compared."], "caution": "Some of these results are doubtful; see the notes after them.", "structure": {"cell": {"a": 4.253, "c": 14.888}, "sites": [["Ca", "1a", 0, 0, 0], ["Ca", "2c", 0, 0, 0.266], ["Mg", "2d", "1/3", "2/3", 0.4369], ["Au", "2d", "1/3", "2/3", 0.8673], ["P", "2d", "1/3", "2/3", 0.1342], ["P", "2d", "1/3", "2/3", 0.6148]], "relaxed_in": "r²SCAN", "before_relaxation": {"source": "a calculated one, made by putting other elements into a structure from the Materials Project or the Crystallography Open Database and relaxing it with the learned potential PET-OMat", "space_group": "P-3m1", "cell": {"a": 4.272, "c": 14.979}, "sites": [["Ca", "1a", 0, 0, 0], ["Ca", "2c", 0, 0, 0.2674], ["Mg", "2d", "1/3", "2/3", 0.437], ["Au", "2d", "1/3", "2/3", 0.8674], ["P", "2d", "1/3", "2/3", 0.1352], ["P", "2d", "1/3", "2/3", 0.6145]]}}, "values": {"formation_energy_eV_per_atom": -1.071, "energy_above_hull_meV_per_atom": 2, "cohesive_energy_eV_per_atom": 3.8, "band_gap_eV": 0.0, "states_at_fermi_level_per_eV_per_atom": 0.012, "unenhanced_sommerfeld_coefficient_mJ_per_K2_per_mol_of_atoms": 0.03, "density_g_per_cm3": 4.89, "volume_Å3_per_atom": 21.2, "magnetic_order": "none", "formation_energy_with_spin_orbit_eV_per_atom": -1.079, "band_gap_with_spin_orbit_eV": 0.0, "states_at_fermi_level_with_spin_orbit_per_eV_per_atom": 0.014, "dimensions_of_bonding": 3, "is_polar": false, "nearest_neighbours_Å": {"Au–P": 2.46, "Mg–P": 2.57, "Ca–P": 3.03, "Ca–Au": 3.15}, "neighbours": {"Ca1": "6 Au at 3.15 Å and 6 P at 3.17 Å [CaP₆ octahedron, angles 84 to 96°]", "Ca2": "6 P (3 at 3.03 and 3 at 3.14 Å) and 3 Au at 3.16 Å [CaP₆ octahedron, angles 85 to 93°]", "Mg": "4 P (3 at 2.57 and 1 at 2.65 Å) [MgP₄ tetrahedron]", "Au": "3 P at 2.46 Å and 6 Ca (3 at 3.15 and 3 at 3.16 Å) [AuP₃ trigonal plane]", "P1": "3 Au at 2.46 Å and 6 Ca (3 at 3.14 and 3 at 3.17 Å)", "P2": "4 Mg (3 at 2.57 and 1 at 2.65 Å) and 3 Ca at 3.03 Å"}, "shortest_distances_of_other_pairs_Å": {"Mg–Mg": 3.09, "Ca–Mg": 3.54, "Ca–Ca": 3.96}, "lowest_mixture_of_other_formulas": [{"formula": "CaAuP", "space_group": "P6_3/mmc", "share_of_atoms": 0.545, "formation_energy_eV_per_atom": -1.014, "structure_is_from": "the Materials Project"}, {"formula": "CaMg2P2", "space_group": "P-3m1", "share_of_atoms": 0.455, "formation_energy_eV_per_atom": -1.145, "structure_is_by_analogy": true}], "energy_above_that_mixture_meV_per_atom": 2}, "notes_on_the_results": {"notes": ["The states at the Fermi level are averaged over about 0.1 eV. The mesh of k-points doesn't resolve so few, so they and the Sommerfeld coefficient are only rough.", "Through its 6 P, Ca1 shares faces with 2 Ca, edges with 6 Ca and 6 Au, and corners with 12 Ca (Ca–P–Ca 134°) and 6 Au. Through its 6 P, Ca2 shares a face with 1 Ca, edges with 6 Ca, 3 Mg and 3 Au, and corners with 6 Ca (Ca–P–Ca 134°), 6 Mg and 3 Au. Through its 4 P, Mg shares edges with 3 Ca and 3 Mg, and corners with 6 Ca and 6 Mg (Mg–P–Mg 111°). Through its 3 P, Au shares edges with 6 Ca, and corners with 6 Ca and 6 Au (Au–P–Au 120°).", "The formation energy is relative to fcc Ca, hcp Mg, fcc Au and black P (measured enthalpies usually start from red P or else from white P, which lies higher).", "No moments survive from a start with parallel spins.", "Any gap is under 0.05 eV, as the valence and conduction bands touch or nearly do. They are at most 0.01 eV apart.", "With spin–orbit coupling it has no gap, as the valence and conduction bands touch. Without it there is none, as they touch.", "Its bands, in r²SCAN, touch or overlap only slightly, and that functional can close a real gap."]}, "run_times": {"relaxation_and_ground_state": ["r²SCAN single point, 5 runs (11 atoms): from 9 s (72 k-points, spin-polarised, light settings) to 15 s (288 k-points) on 4 vCPUs (AMD EPYC), summing to 54 s.", "r²SCAN relaxation (11 atoms, 98 k-points, 5 steps): 16 s on 4 vCPUs (AMD EPYC).", "r²SCAN single point with band energies, 2 runs (11 atoms, 144 k-points): 9 s (bands at 96 k-points) and 15 s (bands at 409 k-points) on 16 vCPUs (AMD EPYC).", "r²SCAN single point with band energies, 3 runs (11 atoms, 144 k-points): from 9 s (bands at 5 k-points) to 17 s (bands at 43 k-points) on 4 vCPUs (AMD EPYC), summing to 40 s.", "r²SCAN single point with density of states (11 atoms, 98 k-points, 784-point k-mesh for the density of states): 7 s on 16 vCPUs (AMD EPYC).", "r²SCAN+SOC single point with density of states (11 atoms, 98 k-points, 784-point k-mesh for the density of states): 58 s on 16 vCPUs (AMD EPYC).", "r²SCAN+SOC single point with band energies (11 atoms, 98 k-points, bands at 12 k-points): 10 s on 16 vCPUs (AMD EPYC).", "Together these used 34 vCPU-minutes."]}}